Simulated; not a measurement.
{"formula": "RbFeBr3", "space_group": "P-1", "property": "relaxed structure and formation energy", "method": {"name": "r²SCAN+U+rVV10 (U = 2.5 eV on Fe)", "program": "dft", "known_error": "On oxides and halides with a U in our tests, it missed measured formation enthalpies by 0.03 eV per atom and volumes by 2% on average. Its competing phases and elements may have used any of our builds. Put on one zero, their energies agreed within 0.13 meV per atom in nine of ten, but about one magnetic run in fifty ended in another state."}, "notes": ["DFT took every step of the relaxation. No distortion of lower symmetry was looked for, except any that an order of spins or orbitals brings, so the crystal may be unstable against one.", "The hull is built from a list of measured and predicted phases of these elements, in the same method. Most of those were relaxed by a learned potential and then loosely by DFT, which in a few left the potential's cell as it was.", "The energies of the metals with a U, and of O₂, F₂ and Cl₂, each have a shift that is fitted to measured formation enthalpies.", "A label such as Br1 counts that element's sites, in the structure's order.", "The formation energy is relative to bcc Rb, Fe's fitted energy and solid Br₂.", "Its gap is called direct or indirect in the zone of the magnetic cell, which is twice as large as the crystal's primitive cell and folds its bands.", "In our tests on five chlorides and bromides, the gap in r²SCAN with a U was up to 1.5 eV too narrow.", "r²SCAN+U+rVV10 can choose the wrong magnetic order, or give one to a crystal that really has none."], "caution": "Some of these results are doubtful; see the notes after them.", "structure": {"cell": {"a": 7.12, "b": 8.057, "c": 6.948, "alpha": 62.89, "beta": 65.17, "gamma": 82.94}, "sites": [["Rb", "2i", 0.1532, 0.3455, 0.2368], ["Fe", "2i", 0.4242, 0.0841, 0.7425], ["Br", "2i", 0.2388, 0.9221, 0.2194], ["Br", "2i", 0.3585, 0.7848, 0.741], ["Br", "2i", 0.2239, 0.3563, 0.6962]], "relaxed_in": "r²SCAN+U+rVV10 (U = 2.5 eV on Fe)", "before_relaxation": {"source": "a calculated one from the Open Quantum Materials Database", "space_group": "P-1", "cell": {"a": 6.4, "b": 7.779, "c": 8.363, "alpha": 63.48, "beta": 87.66, "gamma": 89.73}, "sites": [["Rb", "2i", 0.2429, 0.4113, 0.2633], ["Fe", "2i", 0.1457, 0.0321, 0.8899], ["Br", "2i", 0.2339, 0.9462, 0.1943], ["Br", "2i", 0.2423, 0.7709, 0.8192], ["Br", "2i", 0.2479, 0.361, 0.6965]]}}, "values": {"formation_energy_eV_per_atom": -1.291, "energy_above_hull_meV_per_atom": 40, "band_gap_eV": 3.19, "gap_is_direct": true, "least_direct_gap_eV": 3.19, "density_g_per_cm3": 3.94, "volume_Å3_per_atom": 32.08, "magnetic_order": "antiferromagnetic", "kind_of_order_is_decided_in_this_method": true, "net_moment_μB_per_formula_unit": 0.0, "dimensions_of_bonding": 3, "is_polar": false, "nearest_neighbours_Å": {"Fe–Br": 2.43, "Rb–Br": 3.4}, "neighbours": {"Rb": "8 Br at 3.40 to 3.84 Å", "Fe": "5 Br at 2.43 to 2.76 Å [FeBr₅ trigonal bipyramid]", "Br1": "2 Fe at 2.51 and 2.69 Å (93° apart) and 2 Rb at 3.44 and 3.45 Å", "Br2": "2 Fe at 2.52 and 2.76 Å (95° apart) and 3 Rb (1 at 3.53, 1 at 3.55 and 1 at 3.84 Å)", "Br3": "1 Fe at 2.43 Å and 3 Rb (1 at 3.40, 1 at 3.47 and 1 at 3.53 Å)"}, "shortest_distances_of_other_pairs_Å": {"Fe–Fe": 3.78}, "lowest_mixture_of_other_formulas": [{"formula": "Rb3FeBr5", "space_group": "I4/mcm", "share_of_atoms": 0.6, "formation_energy_eV_per_atom": -1.619, "structure_is_by_analogy": true}, {"formula": "FeBr2", "space_group": "P-3m1", "share_of_atoms": 0.4, "formation_energy_eV_per_atom": -0.838, "structure_is_from": "the Materials Project"}], "energy_above_that_mixture_meV_per_atom": 16}, "notes_on_the_results": {"notes": ["The lowest orders that were compared lie within 1 meV per magnetic atom of each other, so in this method the crystal would order only below about 10 K, if at all, unless other pairs of spins couple more strongly.", "The crystal's relaxation moved far from the starting structure.", "Through its 5 Br, Fe shares edges with 2 Fe. That count leaves out Rb.", "Started from a learned potential's guess instead, DFT relaxes the crystal into another form, which isn't clearly lower.", "The crystal lies 40 meV per atom above another structure of this formula, one built by analogy with a form of RbMnBr₃, in space group P6_3/mmc. That structure has a formation energy of −1.331 eV per atom and 29.6 Å³ per atom, and is listed with 10 atoms in its primitive cell. On its own mesh of k-points, that structure's gap is 3.0 eV in r²SCAN+U+rVV10 (a full calculation may find another magnetic order, and a gap that differs by about 1 eV).", "Occupations of the d shells' natural orbitals, out of 1 for each spin, with U = 2.5 eV on Fe: Fe, majority 1.00 × 5 and minority 0.99, 0.13, 0.09, 0.06, 0.03.", "The electrons with a U may settle in several states, and this is the lowest that a search found in this cell."]}, "run_times": {"relaxation_and_ground_state": ["The learned potential PET-OMat, first guess at the structure, which DFT may not use (10 atoms): 7 s on 4 vCPUs (AMD EPYC).", "r²SCAN+U+rVV10 single point, 56 runs (spin-polarised): from 7 s (10 atoms, 36 k-points, light settings) to 63 s (20 atoms, 72 k-points) on 16 vCPUs (Intel Xeon), summing to 16 min.", "r²SCAN+U+rVV10 single point, 4 runs (10 atoms, light settings): from 8 s (36 k-points) to 42 s (24 k-points, spin-polarised) on 4 vCPUs (Intel Xeon), summing to 80 s.", "r²SCAN+U+rVV10 search for the lowest filling of the orbitals, 4 runs (spin-polarised, light settings): from 94 s (20 atoms, 4 k-points) to 7.1 min (20 atoms, 6 k-points) on 4 vCPUs (Intel Xeon), summing to 15 min.", "r²SCAN+U+rVV10 relaxation, 8 runs (spin-polarised): from 13 s (10 atoms, 3×3×3 k-mesh, 2 steps) to 1.8 min (20 atoms, 60 k-points, 6 steps) on 16 vCPUs (Intel Xeon), summing to 6.5 min.", "r²SCAN+U+rVV10 single point with band energies, 2 runs (20 atoms, 72 k-points, spin-polarised): 75 s (bands at 61 k-points) and 88 s (bands at 95 k-points) on 16 vCPUs (Intel Xeon).", "Together these used 7.8 vCPU-hours."]}}